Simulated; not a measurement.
{"formula": "Eu3RuO7", "space_group": "Cmcm", "property": "effective masses", "method": {"name": "r²SCAN without spin–orbit coupling or phonons, as the bare bands' conductivity masses, averaged over each edge's carriers at 300 K", "program": "The DFT code and BoltzTraP2 26.3.1"}, "notes": ["A carrier's mass is the harmonic mean over directions.", "The distance to the next band is the least at one k-point, among the states within 0.1 eV of the edge.", "Spin–orbit coupling on its heavy atoms can change the masses markedly.", "The moments are held in their order, which a real crystal may have lost at 300 K. Another order, even of nearly the same energy, can halve or double a heavy mass.", "Values are capped at 50 mₑ. A heavier mass is only rough, and the interpolation's noise can make it far too light.", "The remaining notes are on the crystal's structure and ground state.", "r²SCAN puts Eu's filled 4f levels too high, which narrows the gap of a compound of divalent Eu or closes it, and its volume can be 5% too small. It also binds trivalent Eu too weakly, by about 0.6 eV for each Eu atom beyond its usual error, in our test against measurement.", "Beside the open 4f shell of trivalent Ce, Eu or Yb, the gap in r²SCAN usually opens at the 4f levels, and was 4 to 8 times too narrow in our tests on five oxides.", "r²SCAN can choose the wrong magnetic order, or give one to a crystal that really has none."], "caution": "Some of these results are doubtful; see the notes after them.", "values": {"electron_mass_mₑ": "over 50", "electron_masses_by_direction_mₑ": {"along c": 36, "along b": "over 50", "along a": "over 50"}, "electron_density_of_states_mass_mₑ": 22, "effective_density_of_conduction_states_at_300_K_per_cm3": 2.6e+21, "distance_to_the_next_conduction_band_of_its_spin_eV": 0.0, "hole_mass_mₑ": 6.1, "hole_masses_by_direction_mₑ": {"along c": 3.4, "along b": 5.8, "along a": 36}, "hole_density_of_states_mass_mₑ": 13, "effective_density_of_valence_states_at_300_K_per_cm3": 1.2e+21, "distance_to_the_next_valence_band_of_its_spin_eV": 0.0}, "structure": {"cell": {"a": 10.734, "b": 7.251, "c": 7.468}, "sites": [["Eu", "4a", 0, 0, 0], ["Eu", "8g", 0.2261, 0.3017, 0.25], ["Ru", "4b", 0, 0.5, 0], ["O", "4c", 0, 0.4172, 0.25], ["O", "8g", 0.1309, 0.0279, 0.25], ["O", "16h", 0.1263, 0.3118, 0.539]], "relaxed_in": "r²SCAN", "starting_structure": "a measured one from the Crystallography Open Database"}, "ground_state": {"method": "r²SCAN", "program": "dft", "energy_above_hull_meV_per_atom": 0, "magnetic_order": "antiferromagnetic"}, "notes_on_the_results": {"notes": ["Electrons: 35.7 mₑ along c, 57 along b and 980 along a, with a harmonic mean of 65. Their density-of-states mass, with all bands and valleys, is 22.0 mₑ. At the edge's own wavevector, the next band of its spin lies 0.10 eV higher. Among the states within 0.1 eV of the edge, that vertical distance falls to zero.", "Two bands of one spin meet at the valence top, to within 5 meV.", "The gap of these bands, 0.44 eV, is well under HSE06's, 2.38, but HSE06 can overstate the gaps of such compounds, so either may be the nearer.", "The real crystal may be a metal, without these band edges.", "The magnetic cell is twice as large as the crystal's primitive cell. That folds the bands, so the next band can be the same one, brought from another wavevector.", "The remaining notes are on the crystal's structure and ground state.", "Its Eu has a moment of about 6 μB, which marks it as trivalent, or nearly so. The real trivalent ion has no moment in its ground state, since its orbital moment, which is left out here, cancels its spin. r²SCAN also puts its one empty majority-spin 4f level at or just above the Fermi level, which closes any real gap or makes it far too narrow.", "The ground state leaves out spin–orbit coupling, which is strong on Ru, and can change or remove the moments, and with them the order and any gap."], "on_the_method": {"known_error": "We have no test on magnets or on bands as narrow as its electrons' and holes', whose masses depend strongly on the functional, and whose real carriers often hop as small polarons."}}, "run_times": {"this_property": ["r²SCAN single point with band energies, 9 runs (44 atoms, 64 k-points, spin-polarised): from 41 s (bands at 1 k-point) to 4.4 min (bands at 160 k-points) on 16 vCPUs (AMD EPYC), summing to 25 min.", "BoltzTraP2, band interpolation and Boltzmann transport (44 atoms, 38 bands, 400 irreducible k-points): 8 s on 4 vCPUs (Intel Xeon).", "Together these used 6.8 vCPU-hours."]}}